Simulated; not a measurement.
{"formula": "KCdPaCl6", "space_group": "P-31c", "property": "Bader charges", "method": {"name": "r²SCAN+rVV10, with Bader's analysis of the density", "program": "our DFT code", "known_error": "In our tests on over 100 crystals, our DFT code's and VASP's mean charges of an element differed by 0.01 e in the median, and by about 0.3 e at most, in perchlorates, where our DFT code's match a calculation with all the electrons."}, "notes": ["A Bader charge is not an oxidation state: in a salt it's usually smaller, and in an alloy it also counts how the atoms share the space.", "Our own script averages the atoms' charges, and gives any maximum of the density on a bond between two like atoms of a non-metal or metalloid to those atoms.", "The values leave out spin–orbit coupling.", "The remaining notes are on the crystal's structure and ground state.", "Few compounds of Pa have been made, so a missing competing phase is likelier than usual.", "A partly filled 5f shell has several states in r²SCAN, and a calculation can end in one that is up to 0.1 eV per atom above the lowest, with another gap and another ranking of the magnetic orders.", "r²SCAN puts the filled 5f levels of protactinium too high and the empty ones too low, so the real gap may be much wider than r²SCAN's, as it was by 1.5 to 2 eV in our tests of three dioxides.", "r²SCAN+rVV10 can choose the wrong magnetic order, or give one to a crystal that really has none."], "caution": "The crystal's structure or ground state is in some doubt; see the notes after the results.", "structure": {"cell": {"a": 7.436, "c": 11.594}, "sites": [["K", "2c", "1/3", "2/3", 0.25], ["Cd", "2b", 0, 0, 0], ["Pa", "2d", "2/3", "1/3", 0.25], ["Cl", "12i", 0.0443, 0.3637, 0.6207]], "relaxed_in": "r²SCAN+rVV10", "starting_structure": "a calculated one from the Alexandria database"}, "values": {"mean_charges_e": {"K": 0.86, "Cd": 0.85, "Pa": 2.44, "Cl": -0.69}, "mean_basin_volumes_Å3": {"K": 21.2, "Cd": 24.6, "Pa": 20.0, "Cl": 34.5}}, "ground_state": {"method": "r²SCAN+rVV10", "program": "our DFT code", "energy_above_hull_meV_per_atom": 157, "magnetic_order": "ferromagnetic"}, "notes_on_the_results": {"notes": ["The remaining notes are on the crystal's structure and ground state.", "The crystal's relaxation moved far from the starting structure.", "The ground state's moments on protactinium are the spins alone, without the orbital moments that spin–orbit coupling brings. The real moments on protactinium, and their order, may be quite different, or they may vanish."]}, "run_times": {"this_property": ["Our DFT code, r²SCAN+rVV10 single point with Bader charges (18 atoms, 96 k-points, spin-polarised): 48 s on 16 vCPUs (Intel Xeon)."]}}